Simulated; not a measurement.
{"formula": "Ag2Cu2TeO6", "space_group": "C2/m", "property": "effective masses", "method": {"name": "r²SCAN without spin–orbit coupling or phonons, as the bare bands' conductivity masses, averaged over each edge's carriers at 300 K", "program": "The DFT code and BoltzTraP2 26.3.1", "known_error": "We have no test on magnets or on bands as narrow as its electrons', whose masses depend strongly on the functional, and whose real carriers often hop as small polarons."}, "notes": ["A carrier's mass is the harmonic mean over directions.", "The distance to the next band is the least at one k-point, among the states within 0.1 eV of the edge.", "The masses are averaged over magnetic domains.", "The moments are held in their order, which a real crystal may have lost at 300 K. Another order, even of nearly the same energy, can halve or double a heavy mass.", "The remaining notes are on the crystal's structure and ground state.", "r²SCAN binds monovalent Cu in oxides too weakly against divalent Cu and the metal, by about 0.1 eV for each Cu atom in our test against measurement. So it makes Cu₂O unstable against CuO and Cu, though the real one is stable.", "r²SCAN can choose the wrong magnetic order, or give one to a crystal that really has none."], "caution": "Some of these results are doubtful; see the notes after them.", "structure": {"cell": {"a": 5.617, "b": 8.763, "c": 6.17, "beta": 83.73}, "sites": [["Ag", "4g", 0, 0.1716, 0], ["Cu", "4h", 0, 0.336, 0.5], ["Te", "2c", 0, 0, 0.5], ["O", "4i", 0.2973, 0, 0.6391], ["O", "8j", 0.1319, 0.1645, 0.3132]], "relaxed_in": "r²SCAN", "starting_structure": "a calculated one, made by putting other elements into a structure from the Materials Project or the Crystallography Open Database and relaxing it with the learned potential PET-OMat"}, "values": {"electron_mass_mₑ": 8.4, "electron_masses_by_direction_mₑ": {"along b": 5.1, "at 10° from the normal to the ab plane": 10, "at 10° from a": 16}, "electron_density_of_states_mass_mₑ": 6.8, "effective_density_of_conduction_states_at_300_K_per_cm3": 4.4e+20, "distance_to_the_next_conduction_band_of_its_spin_eV": 0.1, "hole_mass_mₑ": 2.0, "hole_masses_by_direction_mₑ": {"at 2° from [101]": 1.0, "at 4° from [10−1]": 3.2, "along b": 5.2}, "hole_density_of_states_mass_mₑ": 2.3, "effective_density_of_valence_states_at_300_K_per_cm3": 8.8e+19, "distance_to_the_next_valence_band_of_its_spin_eV": 0.21}, "ground_state": {"method": "r²SCAN", "program": "dft", "energy_above_hull_meV_per_atom": 11, "magnetic_order": "antiferromagnetic"}, "notes_on_the_results": {"notes": ["The gap of these bands, 0.99 eV, is well under HSE06's, 2.29, but HSE06 can overstate the gaps of such compounds, so either may be the nearer.", "The magnetic cell is twice as large as the crystal's primitive cell. That folds the bands, so the next band can be the same one, brought from another wavevector.", "The remaining notes are on the crystal's structure and ground state.", "Without a U, the gap in r²SCAN of a compound with moments on an open d shell can be several times too narrow."]}, "run_times": {"this_property": ["r²SCAN single point with band energies, 5 runs (22 atoms, 144 k-points, spin-polarised): from 50 s (bands at 110 k-points) to 95 s (bands at 320 k-points) on 16 vCPUs (AMD EPYC), summing to 6.4 min.", "BoltzTraP2, band interpolation and Boltzmann transport (22 atoms, 12 bands, 626 irreducible k-points): 13 s on 4 vCPUs (AMD EPYC).", "Together these used 1.7 vCPU-hours."]}}